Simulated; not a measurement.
{"formula": "CaFe4Sn6", "space_group": "I-42m", "property": "altermagnetism and spin splitting", "method": {"name": "r²SCAN", "program": "dft", "known_error": "Its classing of a given order agreed with a second analysis for all 137 antiferromagnets in our tests, so it is as sure as the calculated order and structure."}, "notes": ["In the calculated order, spins are parallel out to 2.93 Å, and opposed in all of the Fe–Fe pairs at 4.96 Å and in half at 5.06 Å. The real crystal's pattern can be another.", "The values leave out spin–orbit coupling.", "The remaining notes are on the crystal's structure and ground state.", "r²SCAN puts the magnetic metals Cr, Fe and Co too low in energy beside many of their compounds, so one that has been made can seem unstable, most of all where that element is among its competing phases. r²SCAN puts grey tin, the reference for Sn, about 0.1 eV per atom too far below white tin, the metal (against the real difference in Mehl et al., arXiv:2010.07168). So a metal's formation energy can be about 0.1 eV too high for each Sn atom, as our fit to measured intermetallics also finds, with a wide scatter. That changes its energy above the hull only where elemental Sn is a competing phase.", "r²SCAN can give a metal moments that are too large, or that the real one lacks, and can choose the wrong order."], "caution": "The crystal's structure or ground state is in some doubt; see the notes after the results.", "values": {"is_altermagnet": false, "largest_spin_moment_within_a_sphere_μB": 2.49, "best_other_order_less_best_altermagnet_meV_per_magnetic_atom": -143}, "structure": {"cell": {"a": 6.849, "c": 9.586}, "sites": [["Ca", "2a", 0, 0, 0], ["Fe", "8i", 0.1514, 0.1514, 0.4308], ["Sn", "4c", 0, 0.5, 0], ["Sn", "8i", 0.1883, 0.1883, 0.7136]], "relaxed_in": "r²SCAN", "starting_structure": "a guess, made by putting other elements into a known structure and scaling its cell"}, "ground_state": {"method": "r²SCAN", "program": "dft", "energy_above_hull_meV_per_atom": 156, "magnetic_order": "antiferromagnetic", "kind_of_order_is_decided_in_this_method": false}, "notes_on_the_results": {"notes": ["It isn't an altermagnet, since a translation takes one spin's atoms to the other's, which makes the two spins' bands the same at every k-point. Of the orders that were searched, the best altermagnet lies 143 meV per Fe higher. That compares the best order of each sort on the structure and k-points of the search's rougher runs, and so leaves out what each gains by relaxing.", "The remaining notes are on the crystal's structure and ground state.", "The magnetic order is undecided, since the lowest states are too close to rank with confidence.", "In its magnetic order, a distortion strains the crystal by up to 1.8% and shifts atoms by up to 0.09 Å, which is averaged out in the structure that is given."]}}